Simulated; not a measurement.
{"material": "amorphous Zr₇₆Ta₂₄ oxide", "nominal_atomic_percent": {"O": 67.95, "Ta": 7.69, "Zr": 24.36}, "how_its_cells_were_made": "The learned potential PET-MAD-S 1.6 cooled 6 melts of about 102 atoms (starting temperature 3500 to 4300 K) at 78 to 95 K/ps, with its pressure corrected to DFT's, to 45% of their starting temperature, and then to 300 K in a few ps. VASP, in r²SCAN+rVV10 without spin, then relaxed each glass's atoms and volume at 0 K. Springs kept the hot anions from pairing. So fast a quench leaves more disorder than a real glass has, and the composition may really crystallise or unmix.", "cell": "Number 4 of 6. One cell's values scatter about the glass's.", "atoms_in_the_cell": {"O": 70, "Ta": 8, "Zr": 25}, "structure": {"method": "A learned potential's quench, last relaxed in r²SCAN+rVV10 by our DFT code.", "cubic_cell_side_angstrom": 10.836, "positions_angstrom": {"O": [[8.92, 0.42, 10.72], [6.47, 3.38, 8.78], [5.91, 5.74, 7.75], [2.86, 9.84, 3.85], [0.8, 2.32, 3.52], [6.53, 8.56, 3.49], [9.78, 1.53, 7.84], [3.16, 8.48, 6.17], [7.32, 1.01, 8.19], [3.48, 4.29, 2.02], [6.37, 1.28, 10.65], [10.14, 9.04, 10.06], [6.76, 8.19, 0.81], [9.8, 4.79, 9.01], [8.2, 6.98, 6.35], [5.63, 7.14, 5.44], [9.26, 0.51, 2.41], [8.97, 7.24, 8.61], [3.47, 1.62, 3.55], [10.71, 9.98, 7.71], [7.1, 6.3, 9.9], [0.76, 0.26, 10.27], [5.05, 3.46, 4.27], [2.37, 1.27, 5.77], [9.19, 5.65, 3.68], [1.5, 5.41, 9.83], [9.24, 3.0, 4.62], [0.96, 4.89, 4.54], [8.17, 10.57, 4.76], [3.69, 1.54, 0.92], [4.48, 9.15, 1.27], [6.81, 2.52, 2.56], [8.96, 8.85, 1.62], [2.43, 6.89, 1.26], [6.84, 4.98, 5.2], [0.49, 8.63, 1.67], [0.75, 5.29, 7.16], [4.66, 10.67, 9.52], [3.84, 2.55, 9.28], [8.3, 9.62, 7.05], [6.78, 10.77, 1.89], [4.65, 7.91, 9.06], [1.4, 0.08, 2.07], [4.89, 0.82, 7.28], [5.73, 9.16, 6.95], [6.49, 6.04, 2.7], [5.78, 3.84, 0.48], [8.8, 4.43, 6.83], [0.33, 10.72, 5.17], [4.82, 6.34, 0.4], [1.08, 3.0, 0.23], [7.35, 9.25, 9.47], [3.2, 5.9, 7.14], [3.93, 5.08, 9.39], [1.47, 2.48, 8.27], [1.28, 7.36, 3.71], [5.25, 10.75, 4.9], [0.51, 5.16, 2.08], [1.94, 7.89, 8.45], [8.8, 3.08, 10.38], [2.31, 8.96, 10.67], [6.62, 2.04, 5.78], [3.93, 3.48, 6.73], [9.63, 6.34, 0.72], [10.73, 7.49, 6.29], [3.34, 5.74, 4.71], [9.16, 8.29, 4.02], [2.25, 10.62, 8.26], [9.54, 3.37, 1.85], [3.99, 7.57, 3.13]], "Ta": [[5.44, 1.63, 8.98], [1.08, 9.34, 9.27], [9.75, 5.95, 7.39], [7.97, 9.86, 3.0], [5.75, 4.97, 9.85], [5.45, 7.31, 1.85], [1.81, 0.74, 3.86], [10.49, 3.87, 3.55]], "Zr": [[10.47, 10.37, 1.07], [8.5, 7.69, 10.61], [5.92, 10.02, 0.14], [2.49, 8.86, 2.06], [3.94, 9.33, 7.95], [4.56, 8.84, 4.77], [8.93, 10.58, 8.8], [6.77, 0.06, 6.33], [8.12, 1.91, 1.09], [1.79, 6.61, 5.87], [0.9, 0.95, 7.14], [4.36, 1.92, 5.46], [2.94, 6.81, 10.15], [6.8, 7.5, 7.86], [2.39, 5.63, 2.92], [10.35, 7.08, 2.6], [7.26, 3.26, 4.39], [7.48, 6.75, 4.42], [10.49, 4.41, 0.15], [8.58, 3.12, 8.36], [4.7, 2.82, 2.08], [9.84, 9.26, 5.76], [2.28, 1.68, 10.4], [2.43, 4.31, 8.19], [4.86, 5.19, 5.93]]}}, "density": {"method": "The volume that VASP's r²SCAN+rVV10 gave after the learned potential's quench.", "known_error": "It was 4% from the measured density (root mean square) in 45 oxide glasses and dense films.", "g_per_cm3": 6.33}, "thermal_conductivity": {"method": "Calculated by the harmonic theory of Allen and Feldman, in r²SCAN+rVV10 without spin, by our plane-wave PAW DFT code. That relaxed the cell's atoms again at its volume, to 0.003 eV/Å, and found its force constants by perturbation theory, at 500 eV and Γ. They were interpolated to 4×4×4 wavevectors, with the long-ranged forces of the Born charges. A mode's diffusivity sums its couplings to the others by the heat flux, and we gave that sum's delta function a Gaussian's standard deviation of 1.1 meV, which is four spacings of the lower half of the modes. The modes have Bose–Einstein statistics, and the structure is frozen at every temperature. Anharmonicity, the long free paths of sound waves, any electrons' heat and a film's interfaces are left out.", "known_error": "It usually reads low, and it failed its check on films. For about 55 bulk oxide glasses at room temperature, it gave a median 0.8 of the measured value, and 0.65 to 1.1 for eight in ten. About a quarter of those were measured as diffusivities, which we multiplied by our own heat capacities. For 19 oxide and nitride films the median was 0.8 too, but that range was 0.5 to 1.6, and it predicted the changes between one laboratory's films no better than assuming none. In–Zn and In–Ga–Zn oxides read 0.45 to 0.75, and no oxide of Hf or Zr could be checked. Other temperatures are nearly unchecked, and the cold values can be much lower still, as Si₃N₄'s was at 100 K.", "cautions": ["Some of these results are doubtful; see the notes after them."], "at_300_k_w_per_m_k": 1.0, "along_x_y_and_z_at_300_k_w_per_m_k": [1.08, 0.955, 0.974], "by_temperature_w_per_m_k": {"100 K": 0.476, "150 K": 0.68, "200 K": 0.826, "250 K": 0.929, "300 K": 1.0, "400 K": 1.09, "500 K": 1.14, "600 K": 1.17}, "notes_on_the_results": {"cautions": ["In this cell, the Bragg reflections are near or over our limit for a glass, so there may be some crystalline order."]}}, "dielectric_response": {"method": "Perturbation theory in r²SCAN+rVV10 by our DFT code, on a shifted 2×2×2 mesh, with the ions' part from the harmonic modes at Γ. One soft mode can dominate that part in a cell.", "known_error": "These weren't themselves checked against measurements. In 356 oxide cells both constants were a median 2% above those of a method in VASP, whose static constant erred by about 25% against measured oxides. That one was 1.6 to 1.8 times too high for five of nine films with much La or Zr, and only 0.4 to 0.6 of the four highest measured constants, those of Nb₂O₅, SrTa₂O₆, LaLuO₃ and a bismuth borate.", "electronic_dielectric_constant": 4.75, "static_dielectric_constant": 26.6, "mean_born_charges_e": {"O": -2.58, "Ta": 6.12, "Zr": 5.27}}, "run_times": ["r²SCAN+rVV10 relaxation, perturbation theory with a field and Allen–Feldman sums in our DFT code (103 atoms): 637 s on 16 vCPUs (AMD EPYC)."]}